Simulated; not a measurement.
{"formula": "ScNi4Ga2Al", "space_group": "R-3m", "property": "optical response and colour of a metal", "method": {"name": "r²SCAN", "program": "dft", "known_error": "In our tests on 21 metals, its reflectance near 633 nm missed the measured one by 4 percentage points in the median, but by 19 to 28 in copper, TiN and AuAl₂, and in an earlier test by 38 in VN."}, "notes": ["The spectrum is that of independent particles, without local fields or spin–orbit coupling. The free electrons' damping isn't calculated, but taken as 0.1 eV. The transitions between bands are smeared by 0.1 eV, and their lifetimes, which would smooth peaks and dips, are left out.", "A reflectance is a flat surface's at normal incidence, and the colour is that of its mirror reflection in daylight. They and ε are means over polarisations. The film is free-standing and has that mean ε, and the sunlight is AM1.5G. The sphere is far smaller than the wavelength, and a value for a range is a mean over photon energy.", "The lowest plasmon is taken as the first energy at which ε₁ rises through zero with an ε₂ under 2, or under 5 if that zero is sharp. The strongest peak of energy loss can lie far higher. Over 8 eV ε₁ often grazes zero, so the plasmon can be many eV wide, and another zero could have counted. Its energy hasn't been tested against measurement."], "values": {"unscreened_plasma_energy_of_free_electrons_eV": 5.55, "least_unscreened_plasma_energy_over_polarisations_eV": 5.16, "polarisation_of_plasmon_and_onset": "none, as they are those of the mean ε", "lowest_plasmon_eV": 16.14, "interband_onset_eV": null, "reflectance_percent": {"450 nm": 42, "550 nm": 49, "633 nm": 50, "650 nm": 50}, "permittivity_at_633_nm": {"ε1": -0.42, "ε2": 15}, "interband_ε2": {"0.5 eV": 38, "0.75 eV": 19, "1 eV": 13, "1.25 eV": 14, "1.5 eV": 17, "2 eV": 14, "3 eV": 13, "5 eV": 8.9}, "plasmonic_quality_−ε1/ε2_at_633_nm": 0.03, "colour_CIELAB": {"L*": 75, "a*": -1, "b*": 6, "C*": 6}, "sunlight_absorbed_by_an_opaque_piece_percent": 42, "daylight_through_a_10_nm_film_percent": 31, "width_of_hyperbolic_range_eV": 0.0, "absorption_of_a_small_sphere_in_water_um2_per_um3": {"400 to 700 nm": 18, "700 to 1350 nm": 7.8}, "mean_interband_ε2_from_800_to_2500_nm": 17}, "structure": {"cell": {"a": 4.135, "c": 20.524}, "sites": [["Sc", "3a", 0, 0, 0], ["Ni", "6c", 0, 0, 0.1285], ["Ni", "6c", 0, 0, 0.3827], ["Ga", "6c", 0, 0, 0.2502], ["Al", "3b", 0, 0, 0.5]], "relaxed_in": "r²SCAN", "starting_structure": "a calculated one from the Alexandria database"}, "ground_state": {"method": "r²SCAN", "program": "dft", "energy_above_hull_meV_per_atom": 58, "magnetic_order": "none"}, "notes_on_the_results": {"notes": ["The free electrons' plasma energy is 5.55 eV (5.7 across c and 5.2 along c). The mean ε₁ first rises through zero at 2.48 eV, but with an ε₂ of 12 that is too damped to count as a plasmon. The lowest zero that is sharp, or has little loss, is the plasmon at 16.14 eV.", "Up to 8 eV, the mean ε₂ of the transitions between bands has a local peak of 17 at 1.5 eV. It is already over 1 at 0.3 eV, the lowest energy that is looked at, so no onset is given. A clear window, in which it stays under 1 just above the plasmon, is looked for only where the plasmon lies under 5 eV.", "At 633 nm, by axis, ε is 1.1 + 15i across c and −3.4 + 15i along c. Depending on the polarisation, it reflects 47% across c and 54% along c, a contrast of 6 points by the unrounded values.", "The absorption of a small sphere of it in water has no strong, clear peak between 0.5 and 5 eV, but rises to 53 μm² per μm³ by 5 eV. The sphere's plasmon needs ε₁ near −3.5 and a small ε₂.", "From 5.04 eV to 6.02 eV, ε₁ is negative for one polarisation and positive for another, and that is the widest of several such stretches. But to count as hyperbolic it has to be larger in size than ε₂ in both, and no such range is 0.05 eV wide. Within that stretch it comes nearest at 5.84 eV, where ε is 2.0 + 9.5i across c and −1.7 + 7.8i along c."]}, "run_times": {"this_property": ["r²SCAN single point with independent-particle optics (8 atoms, 784 k-points, 116 bands, k·p interpolation between the k-points): 65 s on 4 vCPUs (AMD EPYC)."]}}